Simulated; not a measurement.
{"formula": "SrLaAgSeS2", "space_group": "Cmcm", "property": "dielectric response", "method": {"name": "r²SCAN perturbation theory for the field, and r²SCAN+rVV10 finite displacements for the vibrations, at 0 K", "program": "dft", "known_error": "In our tests against measurements, in r²SCAN, electronic permittivities over 5, in transition metals' compounds, were typically 16% too high (12 crystals), and static ones under 20 in those compounds were 13% off (10, mostly measured at room temperature)."}, "notes": ["The indices and the reflectance, at normal incidence, hold well below the gap and above the vibrations, and the polarisability is by Clausius and Mossotti's relation. A single permittivity is a mean over directions, and the single index and the reflectance follow from the mean electronic permittivity. The principal indices are listed lowest first, and the birefringence is their spread.", "Tensors have x along a and y in the plane of a and b, and a Born tensor is that of the atom at its site's listed position, with a row for each direction of the field.", "The listed frequencies are harmonic, at Γ and transverse, with each degenerate set given once. Stability away from Γ wasn't calculated.", "The remaining notes are on the crystal's structure and ground state.", "r²SCAN+rVV10 puts Cu's and Ag's filled d levels too high, so such a compound's gap is typically 0.6 to 1.1 eV too narrow, and can close."], "values": {"static_permittivity": 14.8, "electronic_permittivity": 5.81, "ionic_permittivity": 8.98, "refractive_index": 2.41, "principal_refractive_indices": [2.313, 2.44, 2.478], "birefringence": 0.165, "reflectance_below_the_gap": 0.171, "electronic_polarisability_Å3_per_formula_unit": 22.9, "static_permittivity_tensor": [[15.4, 0, 0], [0, 11.1, 0], [0, 0, 17.9]], "electronic_permittivity_tensor": [[6.14, 0, 0], [0, 5.35, 0], [0, 0, 5.95]], "born_charges_e": [{"site": "Ag", "mean": 0.49, "tensor": [[0.56, 0, 0], [0, 0.58, 0], [0, 0, 0.32]]}, {"site": "Sr", "mean": 2.77, "tensor": [[2.77, 0, 0], [0, 3.27, 0], [0, 0, 2.26]]}, {"site": "La", "mean": 3.81, "tensor": [[4.52, 0, 0], [0, 2.47, -0.11], [0, -0.36, 4.44]]}, {"site": "Se", "mean": -2.28, "tensor": [[-2.16, 0, 0], [0, -2.02, 0], [0, 0, -2.67]]}, {"site": "S", "mean": -2.39, "tensor": [[-2.84, 0, 0], [0, -2.15, 0.33], [0, 0.51, -2.17]]}], "infrared_active_frequencies_cm-1": [40, 74, 85, 86, 96, 103, 126, 132, 138, 161, 171, 174, 184, 233, 239, 259], "permittivity_that_each_adds": [0.96, 0.0, 0.15, 0.19, 0.01, 0.64, 0.1, 0.74, 1.41, 1.97, 0.45, 1.12, 0.74, 0.48, 0.03, 0.0], "other_optical_frequencies_cm-1": [52, 56, 62, 64, 87, 94, 119, 139, 162, 164, 168, 185, 190, 217, 237, 257, 260], "highest_polar_longitudinal_frequency_cm-1": 275}, "structure": {"cell": {"a": 4.162, "b": 13.539, "c": 11.029}, "sites": [["Ag", "4c", 0, 0.4778, 0.25], ["Sr", "4c", 0, 0.7649, 0.25], ["La", "4a", 0, 0, 0], ["Se", "4c", 0, 0.0979, 0.25], ["S", "8f", 0, 0.3621, 0.0721]], "relaxed_in": "r²SCAN+rVV10", "starting_structure": "a calculated one from the Open Quantum Materials Database"}, "ground_state": {"method": "r²SCAN+rVV10", "program": "dft", "energy_above_hull_meV_per_atom": 67, "magnetic_order": "none"}, "notes_on_the_results": {"notes": ["Of the 8.98 that the ions add to the mean permittivity, 1.97 comes from the vibration at 161 cm⁻¹ (kinetic energy 55% Se, 16% S and 12% Sr), 1.41 from that at 138 cm⁻¹ (51% La and 46% Se) and 1.12 from that at 174 cm⁻¹ (59% S, 23% Se and 12% La). The lowest vibration that adds 0.1 or more is at 40 cm⁻¹ (42% Sr and 38% La), and adds 0.96. The polar vibrations' mean frequency, weighted by what each adds and taken over inverse squares, is 96 cm⁻¹.", "The lowest optical vibration's kinetic energy is 42% Sr and 38% La, and the highest one's 92% S.", "The structure's symmetry forbids piezoelectricity."]}, "run_times": {"this_property": ["r²SCAN+rVV10 finite-difference Γ-point phonons with their ground state (12 atoms, 81 k-points): 3.1 min on 16 vCPUs (Intel Xeon).", "r²SCAN DFPT permittivity and Born charges with their ground state (12 atoms, 81 k-points, further k-points of its own for the field's response): 34 s on 16 vCPUs (AMD EPYC).", "Together these used 59 vCPU-minutes."]}}